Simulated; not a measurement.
{"formula": "C20H20Cl2N2O4", "space_group": "P-1", "property": "spin–orbit splittings at the band edges", "method": {"name": "r²SCAN with spin–orbit coupling", "program": "dft", "known_error": "In our tests on 11 semiconductors with no atom heavier than tellurium, r²SCAN's split-off energies were typically 5% under the measured ones (in Carrier and Wei, arXiv:cond-mat/0403409), while its gaps are usually too narrow, and its spin splittings have had only one test against measurement (Sakano et al., arXiv:1205.3005)."}, "notes": ["The bands, and so the gap, were made self-consistent with spin–orbit coupling, with no atom moved.", "The crystal has an inversion, which with time reversal keeps every level twofold, so no band's spins are split.", "Coordinates of k are in the reciprocal axes of the conventional cell."], "caution": "The crystal's structure or ground state is in some doubt; see the notes after the results.", "structure": {"cell": {"a": 7.494, "b": 8.156, "c": 8.354, "alpha": 66.09, "beta": 80.16, "gamma": 87.01}, "sites": [["C", "2i", 0.0193, 0.2424, 0.0099], ["C", "2i", 0.0764, 0.2613, 0.8228], ["C", "2i", 0.0741, 0.7999, 0.6405], ["C", "2i", 0.1455, 0.2736, 0.1004], ["C", "2i", 0.1563, 0.8089, 0.8995], ["C", "2i", 0.2047, 0.8305, 0.7233], ["C", "2i", 0.3357, 0.3319, 0.0176], ["C", "2i", 0.3788, 0.5411, 0.3701], ["C", "2i", 0.4237, 0.3463, 0.4861], ["C", "2i", 0.4555, 0.6812, 0.396], ["H", "2i", 0.0335, 0.7795, 0.2236], ["H", "2i", 0.0979, 0.8151, 0.5037], ["H", "2i", 0.1132, 0.4007, 0.7339], ["H", "2i", 0.1956, 0.1813, 0.8113], ["H", "2i", 0.194, 0.2682, 0.338], ["H", "2i", 0.2557, 0.8315, 0.9691], ["H", "2i", 0.3381, 0.4634, 0.907], ["H", "2i", 0.3396, 0.8748, 0.6503], ["H", "2i", 0.4021, 0.2398, 0.9619], ["H", "2i", 0.4121, 0.3418, 0.1129], ["O", "2i", 0.2797, 0.561, 0.2597], ["O", "2i", 0.347, 0.2246, 0.4664], ["N", "2i", 0.0942, 0.2503, 0.2703], ["Cl", "2i", 0.4093, 0.9015, 0.2602]], "relaxed_in": "r²SCAN+rVV10", "starting_structure": "a measured one from the Crystallography Open Database"}, "values": {"r²SCAN_gap_without_the_coupling_eV": 1.87, "r²SCAN_gap_with_the_coupling_eV": 1.87, "valence_top_at": "zone-boundary point k = (0, 0.5, 0)", "conduction_bottom_at": "zone-boundary point k = (0, 0.5, 0.5)", "valence_spin_splitting_meV": 0, "valence_spin_splitting_coefficient_α_eV_Å": 0, "conduction_spin_splitting_meV": 0, "conduction_spin_splitting_coefficient_α_eV_Å": 0}, "ground_state": {"method": "r²SCAN+rVV10", "program": "dft", "energy_above_hull_meV_per_atom": 246, "magnetic_order": "none"}, "notes_on_the_results": {"notes": ["Without the coupling, neither edge is a threefold level that lies clear of the other bands, so no split-off energy is given.", "The remaining notes are on the crystal's structure and ground state.", "In our tests on crystals of molecules, so narrow a gap in r²SCAN+rVV10 was typically 25 to 40% narrower than HSE06's, which may itself be too narrow."]}, "run_times": {"this_property": ["r²SCAN single point, 2 runs (48 atoms): 11 s (3×3×3 k-mesh) and 20 s (96 k-points) on 16 vCPUs.", "r²SCAN single point with band energies, 3 runs (48 atoms, 3×3×3 k-mesh): from 9 s (bands at 15 k-points) to 23 s (bands at 106 k-points) on 16 vCPUs (Intel Xeon), summing to 54 s.", "r²SCAN+SOC single point with band energies (48 atoms, 3×3×3 k-mesh, with a search for the band edges over many further k-points): 37 s on 16 vCPUs (Intel Xeon).", "Together these used 33 vCPU-minutes."]}}